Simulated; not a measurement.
{"formula": "Zr2Ni2GaSb", "space_group": "I-42d", "property": "band gap", "method": {"name": "HSE06, without phonons or spin–orbit coupling, but for the values that name the coupling", "program": "dft", "known_error": "In our tests on eight compounds of Cr, Fe, Co or Ni without moments, HSE06's gap was always wider than the measured one, by 0.5 to 2.3 eV, about as much as it lay above plain r²SCAN's."}, "notes": ["The change that spin–orbit coupling makes to the gap is from HSE06 made self-consistent with it."], "values": {"band_gap_eV": 0.7, "gap_type": "direct", "valence_top_at": "Γ", "conduction_bottom_at": "Γ", "least_direct_gap_eV": 0.7, "band_gap_with_spin_orbit_eV": 0.7, "least_direct_gap_with_spin_orbit_eV": 0.7}, "structure": {"cell": {"a": 6.005, "c": 11.986}, "sites": [["Zr", "8c", 0, 0, 0.2427], ["Ni", "8d", 0.2495, 0.25, 0.125], ["Ga", "4a", 0, 0, 0], ["Sb", "4b", 0, 0, 0.5]], "relaxed_in": "r²SCAN", "starting_structure": "a calculated one from the Open Quantum Materials Database"}, "ground_state": {"method": "r²SCAN", "program": "dft", "energy_above_hull_meV_per_atom": 0, "band_gap_eV": 0.71, "band_gap_with_spin_orbit_eV": 0.71, "magnetic_order": "none"}, "run_times": {"this_property": ["HSE06 single point with band energies (12 atoms, 75 k-points, bands at 6 k-points): 65 s on 16 vCPUs (AMD EPYC).", "HSE06 single point (12 atoms, 16 k-points): 14 s on 16 vCPUs (AMD EPYC).", "HSE06+SOC single point (12 atoms, 16 k-points): 84 s on 16 vCPUs (AMD EPYC).", "Together these used 43 vCPU-minutes."]}}